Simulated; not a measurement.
{"formula": "Ba3SrO4", "space_group": "Cmmm", "property": "point defect", "of": {"defect": "O vacancy", "site": ["O", "4i", 0, 0.2559, 0]}, "method": {"name": "r²SCAN supercell at one k-point, searched from several starting structures in PBEsol, corrected for its size, and set against HSE06's band edges", "program": "VASP 6.6.1, with our DFT code for the band edges and the permittivity, and pydefect 0.10.1 for the correction", "known_error": "Seven anion vacancies' levels were 0.6 eV from measured ones on average; formation energies were 0.5 eV off for Schottky and Frenkel pairs, nearly all in halides, and a like calculation of neutral oxygen vacancies was 0.8 eV off."}, "notes": ["The remaining notes are on the crystal's structure and ground state.", "The gap in r²SCAN is typically 20 to 30% too narrow, by our tests."], "caution": "Some of these results are doubtful; see the notes after them.", "values": {"host_band_gap_eV": 3.4, "stable_charges": [2, 1, 0], "further_charges_may_be_stable": true, "transition_levels": [{"charges": "+2/+1", "above_valence_band_eV": 2.4, "below_conduction_band_eV": 1.0}, {"charges": "+1/0", "above_valence_band_eV": null, "below_conduction_band_eV": null}], "formation_energy_with_fermi_level_at_valence_band_top_eV": {"+2": -4.88, "+1": -2.48, "0": null}, "formation_energy_with_fermi_level_in_mid_gap_eV": -1.49, "growth_for_these_energies": {"favours_the_defect": "most", "chemical_potentials_from_elements_at_0_K_eV": {"O": -5.46}, "in_equilibrium_with": ["the phases into which the crystal would decompose, in its place", "solid BaO from the Materials Project", "solid Ba₂O from our own calculations"]}, "opposite_growth": {"chemical_potentials_from_elements_at_0_K_eV": {"O": -1.1}, "in_equilibrium_with": ["the phases into which the crystal would decompose, in its place", "O₂ gas at 1000 K and 1 bar"], "adds_to_formation_energy_eV": 4.36}, "unpaired_electrons": {"+2": 0, "+1": 1}, "capture_of_a_carrier": {"charge_before": 1, "captures": "hole", "zero_phonon_line_eV": 2.4, "relaxation_energy_eV": 0.65, "mean_phonon_energy_meV": 36, "huang_rhys_factor": 17.9, "classical_barrier_to_nonradiative_capture_eV": 1.18, "emission_peak_if_radiative_eV": 1.75, "emission_width_at_300_K_eV": 0.46}}, "structure": {"cell": {"a": 7.719, "b": 10.903, "c": 3.853}, "sites": [["Ba", "2a", 0, 0, 0], ["Ba", "4f", 0.25, 0.25, 0.5], ["Sr", "2b", 0.5, 0, 0], ["O", "4h", 0.2595, 0, 0.5], ["O", "4i", 0, 0.2559, 0]], "relaxed_in": "r²SCAN", "starting_structure": "a calculated one from the Alexandria database"}, "ground_state": {"method": "r²SCAN", "program": "our DFT code", "energy_above_hull_meV_per_atom": 24, "magnetic_order": "none"}, "notes_on_the_results": {"notes": ["Charges from +2 to 0 were calculated, in a supercell of 48 atoms whose images lie 10.2 Å apart. There, at one mean-value k-point, away from Γ, VASP relaxed six defect structures with PBEsol, and then, with r²SCAN, the best at each charge that the defect held. A relaxation stops, often at its first step in the second functional, once it is predicted to gain under 4 meV more in the first or 8 meV in the second, and that gain is counted. One that runs out of steps may have up to 50 meV left. The size correction (after Kumagai and Oba) uses a static permittivity of 49 to 64 by axis. Of two sites it is on the one that is lowest at a charge of +2, by 0.19 eV in PBEsol. Its other charges were started only there, and on another site its levels may differ.", "Aligned by the mean electrostatic potential, HSE06's valence-band top lies 0.73 eV below r²SCAN's, and its conduction-band bottom 0.31 eV above r²SCAN's, whose gap is 2.36 eV with the supercell's settings. Unless it is said below, a deep level stays put while those edges move, so its depth changes by that edge's shift.", "The level (+1/0) isn't given: a further electron may well be held like the one before it, but this method can't show how deeply. It isn't known whether the defect can turn negative.", "At a charge of +2, its nearest Sr (at first 2.66 Å away) moves about 0.3 Å outwards, and its 5 nearest Ba (at first 2.73 to 2.79 Å away) move about 0.15 Å outwards. At a charge of +1, with one unpaired electron and 89% of the atoms' spin on five Ba, two O and one Sr, its nearest Sr (at first 2.66 Å away) moves about 0.15 Å outwards, and its 5 nearest Ba (at first 2.73 to 2.79 Å away) move about 0.1 Å outwards.", "These energies put the crystal 24 meV per atom above its competing phases of other formulas, which is within the functional's error, so it is taken as level with them, which narrows the chemical potentials' range or fixes them.", "At a charge of +1 the defect can capture a hole from the valence-band top, which frees 2.40 eV. The atoms then move, by 2.0 amu^½ Å in mass-weighted distance, and give 0.65 eV to phonons, so the emission peaks at 1.75 eV. Of that relaxation, 0.41 eV is the correction for the cell's size, mostly for the ions' polarisation beyond it. The motion and its forces are only those within the cell. By the forces that set off that motion, the phonons' mean energy is 36 meV, and so the Huang–Rhys factor is 18. That makes the band 0.36 eV wide at half its height in the cold, and 0.46 eV at 300 K. The two states' parabolas cross 1.2 eV up, which is the classical barrier to capture without light. Any error in HSE06's gap passes into these energies. Stiff modes rule the phonons' mean energy, so the Huang–Rhys factor is a lower bound. In our tests in GaN, this method's emission peaks were 0.15 to 0.9 eV too low.", "These further numbers aren't settled. By r²SCAN's own states, at +2, +1 and 0, (+1/0) lies 0.96 eV inside the conduction band. A carrier in a wide orbital is counted from its band edge there, and moves with it from r²SCAN to HSE06. The energy of so spread an electron depends on the cell. At its one k-point, the perfect crystal's lowest empty level lies 0.41 eV above the conduction-band bottom.", "These numbers aren't settled, and are only for information. With the Fermi level at the valence-band top, the formation energy came out at 0.91 eV or less at a charge of 0. A bound isn't a run's energy, but that of the next charge with a weakly bound carrier added.", "O₂ is taken as no richer than at 1000 K and 1 bar, and all else is at 0 K. With the Fermi level less than 2.48 eV above the valence-band top its energy is below zero, so it would form until it had pushed the Fermi level back.", "HSE06 often makes so wide a gap too narrow, by a few tenths of an eV or, in the widest, by over 2 eV, so levels may lie further from one edge or both than is given, and one just inside the true gap may be missed. The edges' error also passes into the formation energies of charged states, and of those with a shallow or localised carrier."]}, "run_times": {"this_property": ["Our DFT code, r²SCAN single point (8 atoms, 54 k-points): 5 s on 4 vCPUs (AMD EPYC).", "Our DFT code, HSE06 single point with band energies (8 atoms, 54 k-points, bands at 1 k-point): 27 s on 16 vCPUs (AMD EPYC).", "Our DFT code, r²SCAN single point with band energies (8 atoms, 128 k-points, bands at 4 k-points): 7 s on 4 vCPUs (AMD EPYC).", "Our DFT code, r²SCAN DFPT Γ-point phonons, permittivity and Born charges with their ground state (8 atoms, 96 k-points, further k-points of its own for the field's response): 20 s on 16 vCPUs (AMD EPYC).", "pydefect, finite-size charge corrections, 8 runs: 2 to 3 s each on 4 vCPUs (AMD EPYC), summing to 22 s.", "Its runs, timed or not, include those on the perfect crystal, and any on an element, but not those behind its hull of competing phases."]}}